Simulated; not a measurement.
{"series": "Al0.83Sc0.17N with n La on cation sites, in a cell of 48 formula units, stress-free", "what_changes": "the number n", "about": "These values are gathered from the members' own records, and the series may have further members that aren't given here. A pair of members is compared in the methods that have both. The methods disagree on it if two put it in opposite orders, each by more than any stated margin, and it's otherwise too close to tell if one is within that margin. Signs are counted likewise. A percentage is null where the mean size is within the margin. Agreement between methods doesn't show that they're right.", "quantities": [{"quantity": "the rock salt phase's energy over the wurtzite phase's, in meV per formula unit", "methods_and_checks": ["DFT, from structures that the learned potential PET-MAD proposed. Each semilocal functional has its own relaxations, and any other method is a single point on those of r²SCAN+rVV10. Rock salt's cations are always quasi-random. The nearest checks against measurements follow, for r²SCAN+rVV10. The dopant's share past which rock salt is lower than wurtzite, against where it first appears in films: 33% off on 4 values (mark 25%). This missed our marks. It's 49% against 35 to 40% in AlScN, 37% against 58% in ZnMgO, and 19% against 30% in AlCrN."], "members": [{"member": "n = 0 (Al40Sc8N48)", "r²SCAN+rVV10": 206.4, "r²SCAN": 250.1, "PBEsol": 118.4, "LDA": 99.6, "HSE06": 204.3}, {"member": "n = 1 (Al39Sc8LaN48)", "r²SCAN+rVV10": 273.3, "r²SCAN": 316.1, "PBEsol": 179.7, "LDA": 165.3, "HSE06": 271.5}, {"member": "n = 2 (Al38Sc8La2N48)", "r²SCAN+rVV10": 331.9, "r²SCAN": 373.1, "PBEsol": 234.0, "LDA": 222.9, "HSE06": 332.9}, {"member": "n = 4 (Al36Sc8La4N48)", "r²SCAN+rVV10": 329.8, "r²SCAN": 367.9, "PBEsol": 237.3, "LDA": 228.1, "HSE06": 333.8}, {"member": "n = 6 (Al34Sc8La6N48)", "note": "No value, as the rock salt phase distorted past our own limit of 0.40 Å rms."}, {"member": "n = 8 (Al32Sc8La8N48)", "note": "No value, as the rock salt phase distorted past our own limit of 0.40 Å rms."}], "agreement": {"margin": 2.0, "all methods": {"on_each_member's_sign": {"agree": 4, "disagree": 0}, "on_each_pair's_order": {"agree": 5, "disagree": 1}}, "r²SCAN against r²SCAN+rVV10": {"on_each_member's_sign": {"agree": 4, "disagree": 0}, "on_each_pair's_order": {"agree": 6, "disagree": 0}, "mean_difference": 41.5, "mean_absolute_difference_as_percent_of_the_mean_size": 14.5, "mean_absolute_difference_in_changes_between_members_as_percent_of_their_mean_size": 4.2}, "PBEsol against r²SCAN+rVV10": {"on_each_member's_sign": {"agree": 4, "disagree": 0}, "on_each_pair's_order": {"agree": 5, "disagree": 1}, "mean_difference": -93.0, "mean_absolute_difference_as_percent_of_the_mean_size": 32.6, "mean_absolute_difference_in_changes_between_members_as_percent_of_their_mean_size": 7.1}, "LDA against r²SCAN+rVV10": {"on_each_member's_sign": {"agree": 4, "disagree": 0}, "on_each_pair's_order": {"agree": 5, "disagree": 1}, "mean_difference": -106.0, "mean_absolute_difference_as_percent_of_the_mean_size": 37.3, "mean_absolute_difference_in_changes_between_members_as_percent_of_their_mean_size": 5.3}, "HSE06 against r²SCAN+rVV10": {"on_each_member's_sign": {"agree": 4, "disagree": 0}, "on_each_pair's_order": {"agree": 5, "disagree": 0, "too_close_to_tell": 1}, "mean_difference": 0.275, "mean_absolute_difference_as_percent_of_the_mean_size": 0.8, "mean_absolute_difference_in_changes_between_members_as_percent_of_their_mean_size": 4.9}}}, {"quantity": "the wurtzite phase's gap, in eV", "methods_and_checks": ["DFT, from structures that the learned potential PET-MAD proposed. Each semilocal functional has its own relaxations, and any other method is a single point on those of r²SCAN+rVV10. The gap counts a defect's level. The nearest checks against measurements follow. The HSE06 gap, against AlScN, AlBN, AlYN and ZnMgO films: 12% off on 13 values (mark 10%); the changes are 39% off; 7 of 8 go the right way. This missed our marks."], "members": [{"member": "n = 0 (Al40Sc8N48)", "r²SCAN+rVV10": 4.26, "r²SCAN": 4.28, "PBEsol": 3.74, "LDA": 3.73, "HSE06": 5.16}, {"member": "n = 1 (Al39Sc8LaN48)", "r²SCAN+rVV10": 3.76, "r²SCAN": 3.78, "PBEsol": 3.27, "LDA": 3.3, "HSE06": 4.64}, {"member": "n = 2 (Al38Sc8La2N48)", "r²SCAN+rVV10": 3.54, "r²SCAN": 3.57, "PBEsol": 3.04, "LDA": 3.08, "HSE06": 4.41}, {"member": "n = 4 (Al36Sc8La4N48)", "r²SCAN+rVV10": 2.89, "r²SCAN": 2.93, "PBEsol": 2.48, "LDA": 2.46, "HSE06": 3.73}, {"member": "n = 6 (Al34Sc8La6N48)", "r²SCAN+rVV10": 2.65, "r²SCAN": 2.68, "PBEsol": 2.21, "LDA": 2.25, "HSE06": 3.46}, {"member": "n = 8 (Al32Sc8La8N48)", "r²SCAN+rVV10": 2.52, "r²SCAN": 2.55, "PBEsol": 2.1, "LDA": 2.15, "HSE06": 3.31}], "agreement": {"margin": 0.03, "all methods": {"on_each_member's_sign": {"agree": 6, "disagree": 0}, "on_each_pair's_order": {"agree": 15, "disagree": 0}}, "r²SCAN against r²SCAN+rVV10": {"on_each_member's_sign": {"agree": 6, "disagree": 0}, "on_each_pair's_order": {"agree": 15, "disagree": 0}, "mean_difference": 0.0283, "mean_absolute_difference_as_percent_of_the_mean_size": 0.9, "mean_absolute_difference_in_changes_between_members_as_percent_of_their_mean_size": 1.0}, "PBEsol against r²SCAN+rVV10": {"on_each_member's_sign": {"agree": 6, "disagree": 0}, "on_each_pair's_order": {"agree": 15, "disagree": 0}, "mean_difference": -0.463, "mean_absolute_difference_as_percent_of_the_mean_size": 14.2, "mean_absolute_difference_in_changes_between_members_as_percent_of_their_mean_size": 6.6}, "LDA against r²SCAN+rVV10": {"on_each_member's_sign": {"agree": 6, "disagree": 0}, "on_each_pair's_order": {"agree": 15, "disagree": 0}, "mean_difference": -0.442, "mean_absolute_difference_as_percent_of_the_mean_size": 13.5, "mean_absolute_difference_in_changes_between_members_as_percent_of_their_mean_size": 8.0}, "HSE06 against r²SCAN+rVV10": {"on_each_member's_sign": {"agree": 6, "disagree": 0}, "on_each_pair's_order": {"agree": 15, "disagree": 0}, "mean_difference": 0.848, "mean_absolute_difference_as_percent_of_the_mean_size": 25.9, "mean_absolute_difference_in_changes_between_members_as_percent_of_their_mean_size": 6.2}}}, {"quantity": "the barrier to uniform reversal by the layered hexagonal structure, in meV per formula unit", "methods_and_checks": ["DFT, from structures that the learned potential PET-MAD proposed. Each semilocal functional has its own relaxations, and any other method is a single point on those of r²SCAN+rVV10. A barrier is its top over the starting state, so it leaves out the larger climb from any lower structure on the way. Barriers have no measured values. The nearest checks against measurements follow, for r²SCAN+rVV10. The steepest slope of a uniform reversal's energy against its polarisation, in stress-free cells, against alloy films' coercive fields: 4.0 times as large on 9 values (mark 50%). This missed our marks. In clamped AlScN it's 6 times. Films switch by nuclei and moving walls. That slope's relative changes, against those of coercive fields: the changes are 39% off; 12 of 14 go the right way. This met our marks."], "members": [{"member": "n = 0 (Al40Sc8N48)", "r²SCAN+rVV10": 149.4, "r²SCAN": 158.7, "PBEsol": 116.0, "LDA": 111.7, "HSE06": 146.9}, {"member": "n = 1 (Al39Sc8LaN48)", "r²SCAN+rVV10": 172.3, "r²SCAN": 181.7, "PBEsol": 133.3, "LDA": 129.9, "HSE06": 168.0}, {"member": "n = 2 (Al38Sc8La2N48)", "r²SCAN+rVV10": 207.2, "r²SCAN": 216.5, "PBEsol": 160.6, "LDA": 158.5, "HSE06": 200.7}, {"member": "n = 4 (Al36Sc8La4N48)", "r²SCAN+rVV10": 209.7, "r²SCAN": 218.3, "PBEsol": 162.9, "LDA": 161.0, "HSE06": 205.4}, {"member": "n = 6 (Al34Sc8La6N48)", "r²SCAN+rVV10": 197.2, "r²SCAN": 205.2, "PBEsol": 152.7, "LDA": 150.1, "HSE06": 194.3}, {"member": "n = 8 (Al32Sc8La8N48)", "r²SCAN+rVV10": 216.7, "r²SCAN": 222.7, "PBEsol": 173.8, "LDA": 174.0, "HSE06": 211.2}], "agreement": {"margin": 2.0, "all methods": {"on_each_member's_sign": {"agree": 6, "disagree": 0}, "on_each_pair's_order": {"agree": 14, "disagree": 0, "too_close_to_tell": 1}}, "r²SCAN against r²SCAN+rVV10": {"on_each_member's_sign": {"agree": 6, "disagree": 0}, "on_each_pair's_order": {"agree": 14, "disagree": 0, "too_close_to_tell": 1}, "mean_difference": 8.43, "mean_absolute_difference_as_percent_of_the_mean_size": 4.4, "mean_absolute_difference_in_changes_between_members_as_percent_of_their_mean_size": 4.7}, "PBEsol against r²SCAN+rVV10": {"on_each_member's_sign": {"agree": 6, "disagree": 0}, "on_each_pair's_order": {"agree": 15, "disagree": 0}, "mean_difference": -42.2, "mean_absolute_difference_as_percent_of_the_mean_size": 22.0, "mean_absolute_difference_in_changes_between_members_as_percent_of_their_mean_size": 19.9}, "LDA against r²SCAN+rVV10": {"on_each_member's_sign": {"agree": 6, "disagree": 0}, "on_each_pair's_order": {"agree": 15, "disagree": 0}, "mean_difference": -44.5, "mean_absolute_difference_as_percent_of_the_mean_size": 23.2, "mean_absolute_difference_in_changes_between_members_as_percent_of_their_mean_size": 17.1}, "HSE06 against r²SCAN+rVV10": {"on_each_member's_sign": {"agree": 6, "disagree": 0}, "on_each_pair's_order": {"agree": 15, "disagree": 0}, "mean_difference": -4.33, "mean_absolute_difference_as_percent_of_the_mean_size": 2.3, "mean_absolute_difference_in_changes_between_members_as_percent_of_their_mean_size": 6.1}}}, {"quantity": "the barrier on the lowest free path found, in meV per formula unit", "methods_and_checks": ["DFT, from structures that the learned potential PET-MAD proposed. Each semilocal functional has its own relaxations, and any other method is a single point on those of r²SCAN+rVV10. A barrier is its top over the starting state, so it leaves out the larger climb from any lower structure on the way. On a free path the rows of atoms needn't reverse in step, so its barrier depends on the cell's size. The main method is r²SCAN+rVV10. The other methods have only the saddle that is highest in the main one. Barriers have no measured values. The nearest checks against measurements follow, for r²SCAN+rVV10. The steepest slope of a uniform reversal's energy against its polarisation, in stress-free cells, against alloy films' coercive fields: 4.0 times as large on 9 values (mark 50%). This missed our marks. In clamped AlScN it's 6 times. Films switch by nuclei and moving walls. That slope's relative changes, against those of coercive fields: the changes are 39% off; 12 of 14 go the right way. This met our marks."], "members": [{"member": "n = 0 (Al40Sc8N48)", "r²SCAN+rVV10": 76.8, "r²SCAN": 74.0, "PBEsol": 73.8, "LDA": 76.4, "HSE06": 73.7}, {"member": "n = 1 (Al39Sc8LaN48)", "r²SCAN+rVV10": 73.1, "r²SCAN": 69.2, "PBEsol": 71.3, "LDA": 74.5, "HSE06": 68.5}, {"member": "n = 2 (Al38Sc8La2N48)", "r²SCAN+rVV10": 68.5, "r²SCAN": 65.2, "PBEsol": 66.6, "LDA": 69.3, "HSE06": 64.6}, {"member": "n = 4 (Al36Sc8La4N48)", "r²SCAN+rVV10": 55.8, "r²SCAN": 51.3, "PBEsol": 55.8, "LDA": 59.6, "HSE06": 50.5}, {"member": "n = 6 (Al34Sc8La6N48)", "r²SCAN+rVV10": 24.2, "r²SCAN": 21.2, "PBEsol": 24.7, "LDA": 26.7, "HSE06": 20.3}, {"member": "n = 8 (Al32Sc8La8N48)", "note": "Its own record lists a doubt. In PET-MAD the free path passes through a structure 18 meV per formula unit below both polar states. The barrier that is given counts from the start, and the climb out of that structure is larger.", "r²SCAN+rVV10": 16.3, "r²SCAN": 14.5, "PBEsol": 17.5, "LDA": 17.9, "HSE06": 14.2}], "agreement": {"margin": 2.0, "all methods": {"on_each_member's_sign": {"agree": 6, "disagree": 0}, "on_each_pair's_order": {"agree": 14, "disagree": 0, "too_close_to_tell": 1}}, "r²SCAN against r²SCAN+rVV10": {"on_each_member's_sign": {"agree": 6, "disagree": 0}, "on_each_pair's_order": {"agree": 15, "disagree": 0}, "mean_difference": -3.22, "mean_absolute_difference_as_percent_of_the_mean_size": 6.1, "mean_absolute_difference_in_changes_between_members_as_percent_of_their_mean_size": 3.7}, "PBEsol against r²SCAN+rVV10": {"on_each_member's_sign": {"agree": 6, "disagree": 0}, "on_each_pair's_order": {"agree": 15, "disagree": 0}, "mean_difference": -0.833, "mean_absolute_difference_as_percent_of_the_mean_size": 2.7, "mean_absolute_difference_in_changes_between_members_as_percent_of_their_mean_size": 6.5}, "LDA against r²SCAN+rVV10": {"on_each_member's_sign": {"agree": 6, "disagree": 0}, "on_each_pair's_order": {"agree": 14, "disagree": 0, "too_close_to_tell": 1}, "mean_difference": 1.62, "mean_absolute_difference_as_percent_of_the_mean_size": 3.3, "mean_absolute_difference_in_changes_between_members_as_percent_of_their_mean_size": 5.7}, "HSE06 against r²SCAN+rVV10": {"on_each_member's_sign": {"agree": 6, "disagree": 0}, "on_each_pair's_order": {"agree": 15, "disagree": 0}, "mean_difference": -3.82, "mean_absolute_difference_as_percent_of_the_mean_size": 7.3, "mean_absolute_difference_in_changes_between_members_as_percent_of_their_mean_size": 4.4}}}, {"quantity": "the polarisation that reverses by the layered hexagonal structure, in μC/cm²", "methods_and_checks": ["DFT, from structures that the learned potential PET-MAD proposed. Each semilocal functional has its own relaxations, and any other method is a single point on those of r²SCAN+rVV10. The nearest checks against measurements follow, for r²SCAN+rVV10. The polarisation, against the remanent one of AlScN, AlBN, AlYN, AlGdN, GaScN and ZnMgO films: 7% off on 15 values (mark 10%); the changes are 37% off; 6 of 6 go the right way. This met our marks."], "members": [{"member": "n = 0 (Al40Sc8N48)", "r²SCAN+rVV10": 123.4, "r²SCAN": 123.5, "PBEsol": 122.3, "LDA": 123.8}, {"member": "n = 1 (Al39Sc8LaN48)", "r²SCAN+rVV10": 123.0, "r²SCAN": 122.9, "PBEsol": 121.7, "LDA": 123.3}, {"member": "n = 2 (Al38Sc8La2N48)", "r²SCAN+rVV10": 121.2, "r²SCAN": 121.1, "PBEsol": 119.9, "LDA": 121.5}, {"member": "n = 4 (Al36Sc8La4N48)", "r²SCAN+rVV10": 116.2, "r²SCAN": 116.2, "PBEsol": 114.8, "LDA": 116.4}, {"member": "n = 6 (Al34Sc8La6N48)", "r²SCAN+rVV10": 112.5, "r²SCAN": 112.3, "PBEsol": 111.1, "LDA": 112.7}, {"member": "n = 8 (Al32Sc8La8N48)", "r²SCAN+rVV10": 108.7, "r²SCAN": 108.5, "PBEsol": 107.2, "LDA": 108.7}], "agreement": {"margin": 0.3, "all methods": {"on_each_member's_sign": {"agree": 6, "disagree": 0}, "on_each_pair's_order": {"agree": 15, "disagree": 0}}, "r²SCAN against r²SCAN+rVV10": {"on_each_member's_sign": {"agree": 6, "disagree": 0}, "on_each_pair's_order": {"agree": 15, "disagree": 0}, "mean_difference": -0.0833, "mean_absolute_difference_as_percent_of_the_mean_size": 0.1, "mean_absolute_difference_in_changes_between_members_as_percent_of_their_mean_size": 1.9}, "PBEsol against r²SCAN+rVV10": {"on_each_member's_sign": {"agree": 6, "disagree": 0}, "on_each_pair's_order": {"agree": 15, "disagree": 0}, "mean_difference": -1.33, "mean_absolute_difference_as_percent_of_the_mean_size": 1.1, "mean_absolute_difference_in_changes_between_members_as_percent_of_their_mean_size": 2.2}, "LDA against r²SCAN+rVV10": {"on_each_member's_sign": {"agree": 6, "disagree": 0}, "on_each_pair's_order": {"agree": 15, "disagree": 0}, "mean_difference": 0.233, "mean_absolute_difference_as_percent_of_the_mean_size": 0.2, "mean_absolute_difference_in_changes_between_members_as_percent_of_their_mean_size": 2.2}}}]}